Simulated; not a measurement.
{"formula": "KSmPdO3", "space_group": "C2/m", "property": "relaxed structure and formation energy", "method": {"name": "r²SCAN", "program": "our DFT code", "known_error": "On compounds of trivalent lanthanides with 4f in the core in our tests, it missed measured volumes by 1.5% and five formation enthalpies by 0.1 eV per atom on average. Its competing phases and elements may have used any of our builds. Put on one zero, their energies agreed within 0.13 meV per atom in nine of ten, but about one magnetic run in fifty ended in another state."}, "notes": ["A learned potential took the relaxation's first steps, and DFT finished it. No distortion of lower symmetry was looked for, except any that an order of spins or orbitals brings, so the crystal may be unstable against one.", "The hull is built from a list of measured and predicted phases of these elements, in the same method. Most of those were relaxed by a learned potential and then loosely by DFT, which in a few left the potential's cell as it was.", "A label such as O1 counts that element's sites, in the structure's order.", "Our list of phases has no other structure of this formula, so none was compared.", "Sm is calculated as trivalent, with its 4f electrons held in the core, so their moment and levels are left out. Its PAW file is pslibrary's, regenerated with an added f projector that was set by agreement with VASP.", "Holding 4f in the core leaves false steps in formation energy from one lanthanide to the next. In our tests against measurement, and relative to La₂O₃, the sesquioxides in plain r²SCAN are bound too weakly by 0.4 eV for each Pr, 0.25 for Nd and 0.1 for Sm, and too strongly by up to 0.1 for Tb to Er and 0.2 for Tm. Gd's and Lu's, with 4f in the valence, are 0.15 and 0.2 too weak on that scale. The steps are smaller in alloys. The energy above the hull mostly cancels these steps. A frozen 4f shell overstates the lanthanides' contraction. In our r²SCAN tests against measured cells, insulators' volumes were typically 2% too large with Pr or Nd and 1 to 2% too small with Dy to Tm, against 0.5% too large with Y, La or Lu. Sm's empty 4f level may really lie below the conduction band, and narrow the gap."], "caution": "Some of these results are doubtful; see the notes after them.", "structure": {"cell": {"a": 13.119, "b": 3.922, "c": 7.361, "beta": 104.68}, "sites": [["K", "4i", 0.1433, 0, 0.0642], ["Sm", "4i", 0.1496, 0, 0.5774], ["Pd", "4i", 0.4933, 0, 0.7252], ["O", "4i", 0.0063, 0, 0.309], ["O", "4i", 0.3305, 0, 0.6325], ["O", "4i", 0.3474, 0, 0.2239]], "relaxed_in": "r²SCAN", "before_relaxation": {"source": "a measured one from the Crystallography Open Database", "space_group": "C2/m", "cell": {"a": 13.101, "b": 3.928, "c": 7.34, "beta": 104.68}, "sites": [["K", "4i", 0.1432, 0, 0.0643], ["Sm", "4i", 0.1504, 0, 0.5782], ["Pd", "4i", 0.4932, 0, 0.7209], ["O", "4i", 0.0057, 0, 0.304], ["O", "4i", 0.3305, 0, 0.6299], ["O", "4i", 0.3475, 0, 0.2239]]}}, "values": {"formation_energy_eV_per_atom": -2.183, "energy_above_hull_meV_per_atom": 0, "band_gap_eV": 0.97, "gap_is_direct": false, "least_direct_gap_eV": 1.27, "density_g_per_cm3": 6.23, "volume_Å3_per_atom": 15.27, "magnetic_order_without_4f_moments": "none", "dimensions_of_bonding": 3, "is_polar": false, "nearest_neighbours_Å": {"Pd–O": 1.98, "Sm–O": 2.3, "K–O": 2.64}, "neighbours": {"K": "7 O at 2.64 to 2.94 Å", "Sm": "7 O at 2.30 to 2.55 Å", "Pd": "4 O (2 at 1.98, 1 at 2.03 and 1 at 2.07 Å) [PdO₄ square]", "O1": "2 Pd at 1.98 Å (165° apart), 2 Sm at 2.36 and 2.40 Å and 2 K at 2.85 and 2.94 Å", "O2": "1 Pd at 2.07 Å, 3 Sm (1 at 2.30 and 2 at 2.55 Å) and 2 K at 2.93 Å", "O3": "1 Pd at 2.03 Å, 2 Sm at 2.44 Å and 3 K (1 at 2.64 and 2 at 2.91 Å)"}, "shortest_distances_of_other_pairs_Å": {"Sm–Pd": 3.19, "K–Pd": 3.3, "Pd–Pd": 3.36, "K–Sm": 3.61, "K–K": 3.64, "Sm–Sm": 3.69}, "lowest_mixture_of_other_formulas": [{"formula": "Sm2Pd2O5", "space_group": "P4_2/m", "share_of_atoms": 0.409, "formation_energy_eV_per_atom": -2.393, "structure_is_by_analogy": true}, {"formula": "KSmO2", "space_group": "R-3m", "share_of_atoms": 0.303, "formation_energy_eV_per_atom": -2.912, "structure_is_from": "the Materials Project"}, {"formula": "K3Pd2O4", "space_group": "Cmcm", "share_of_atoms": 0.273, "formation_energy_eV_per_atom": -1.158, "structure_is_from": "the Materials Project"}, {"formula": "Pd", "share_of_atoms": 0.015}], "energy_above_that_mixture_meV_per_atom": -6}, "measured": ["Measured at 294 K: a = 13.101 Å, b = 3.928 Å, c = 7.340 Å and β = 104.68° (Inorganic Chemistry, 2007; COD 4307588). The relaxed volume is 0.3% larger. In the measured cell, the relaxed fractional coordinates put every atom within 0.04 Å of its measured place.", "Measured: volume 15.23 Å³/atom (294 K, diffraction)."], "notes_on_the_results": {"notes": ["Through its 7 O, Sm shares edges with 5 Sm and 4 Pd, and a corner with 1 Pd. Through its 4 O, Pd shares edges with 4 Sm, and corners with 1 Sm and 2 Pd (Pd–O–Pd 165°). That count leaves out K.", "The formation energy is relative to bcc K, rhombohedral Sm, fcc Pd (ferromagnetic in r²SCAN, unlike the real metal; the moments lower that metal by about 10 meV per Pd atom) and O₂ molecules.", "The relaxed crystal is itself among the listed phases, one from the Materials Project, and the Materials Project or the COD lists a sample in its space group.", "No moments survive from a start with parallel spins.", "The band gap is indirect, from the zone-boundary point k = (0.5, 0.5, 0) to the zone-boundary point k = (1, 0, 0). The least direct gap lies at the zone-boundary point k = (1, 0, 0). Here k is in the reciprocal axes of the conventional cell.", "In our tests on compounds of Rh, Ir, Pd, Pt or Au with oxygen or a halogen, so narrow a gap in r²SCAN was typically 45 to 65% narrower than HSE06's, which may itself be too wide."]}, "run_times": {"relaxation_and_ground_state": ["Our DFT code, r²SCAN single point, 2 runs (12 atoms): 14 s (60 k-points, spin-polarised) and 22 s (225 k-points) on 4 vCPUs (AMD EPYC).", "Our DFT code, r²SCAN single point (12 atoms, 288 k-points): 8 s on 16 vCPUs (AMD EPYC).", "Our DFT code, r²SCAN relaxation (12 atoms, 60 k-points, 6 steps): 19 s on 4 vCPUs (AMD EPYC).", "Our DFT code, r²SCAN relaxation (12 atoms, 120 k-points, 2 steps): 7 s on 16 vCPUs (AMD EPYC).", "Our DFT code, r²SCAN single point with band energies (12 atoms, 128 k-points, bands at 227 k-points): 12 s on 16 vCPUs (AMD EPYC).", "Our DFT code, r²SCAN single point with band energies (12 atoms, 128 k-points, bands at 27 k-points): 18 s on 4 vCPUs (AMD EPYC).", "Together these used 12 vCPU-minutes."]}}